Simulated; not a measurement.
{"formula": "Ba2RuN2", "space_group": "I4/mmm", "property": "refractive index and optical absorption", "method": {"name": "r²SCAN with spin–orbit coupling, by independent particles, with the shift that would give HSE06's gap without the coupling, and without excitons, local fields or phonons", "program": "dft"}, "notes": ["Optical spectrum by independent particles, in the DFT code with r²SCAN and spin–orbit coupling, on the structure that r²SCAN relaxed, without excitons, local fields or phonons. Each transition is smeared by 0.1 eV, which limits how well an onset is placed."], "caution": "Some of these results are doubtful; see the notes after them.", "values": {"refractive_index_at_589_nm": null, "onset_of_direct_absorption_at_1_per_μm_eV": null}, "structure": {"cell": {"a": 4.165, "c": 13.085}, "sites": [["Ba", "4e", 0, 0, 0.3612], ["Ru", "2a", 0, 0, 0], ["N", "4e", 0, 0, 0.1382]], "relaxed_in": "r²SCAN", "starting_structure": "a calculated one from the Materials Project"}, "ground_state": {"method": "r²SCAN", "program": "dft", "energy_above_hull_meV_per_atom": 82, "magnetic_order": "none"}, "notes_on_the_results": {"notes": ["Since the unshifted direct gap with the coupling is so narrow, none of the figures in these notes is given as a value.", "Every transition is moved up by 0.21 eV, which without the coupling would make the least direct gap 0.28 eV, as in HSE06. The coupling widens r²SCAN's least direct gap by 0.01 eV, to 0.09 eV, which the shift makes 0.29 eV. It widens r²SCAN's band gap by 0.01 eV, and the same change turns the 0.26 eV in HSE06 into 0.27 eV.", "Averaged over polarisations, absorption reaches 1 per μm (10⁴ cm⁻¹) at 0.29 eV, which is 0.02 eV above the band gap of 0.27 eV, and 10 per μm at 0.38 eV. At 589 nm (2.10 eV) it is 14 per μm.", "Some polarisation reaches 1 per μm at 0.29 eV, and at 0.64 eV all of them do, a spread of 0.35 eV. By axis, it is first reached at 0.29 eV across c and 0.64 eV along c.", "Up to 7 eV, the mean ε₂, smoothed by 0.1 eV, has peaks of 19 at 0.4 eV, 9.0 at 2.9 eV and 12 at 4.3 eV.", "With the ions held, the mean permittivity is 25.01 in the static limit, for a long-wave index of 5.00 and a birefringence of 2.214. At 589 nm the mean refractive index is 2.97 (2.65 across c and 3.53 along c), with a birefringence of 0.881. That photon's energy lies above the direct gap, so the index there is the real part of a complex one, and can change fast with the wavelength. The mean index rises by 0.3850 from 656 to 486 nm, for an Abbe number of 5.1, which doesn't count, since the crystal absorbs at or near those wavelengths.", "Sunlight (AM1.5G) offers 69.0 mA/cm² above the band gap of 0.27 eV, of which a film 500 nm thick on a mirror, with no reflection at its front, absorbs 69.0. With only the radiative loss of a perfect absorber with that gap, the film's efficiency would be 4.0%.", "Without the coupling, by the same functional and shift, absorption would reach 1 per μm at 0.28 eV, which is 0.02 eV above its band gap of 0.26 eV; the spread between polarisations would be 0.35 eV; at 589 nm the absorption would be 13 per μm and the index 2.96; the film's efficiency would be 3.5%.", "The shift exceeds the unshifted direct gap with the coupling, so the strength of the absorption near the edge is uncertain. With the coupling the unshifted direct gap is under 0.15 eV. In this sum one k-point at so narrow a gap stands for its whole cell of the mesh, or is missed, so the absorption near the edge and the permittivity can be out several times over.", "The remaining notes are on the crystal's structure and ground state.", "In r²SCAN, a gap as narrow as this crystal's is often half the real one, or less."], "on_the_method": {"known_error": "Our tests don't cover a spectrum that fails its checks."}}, "run_times": {"this_property": ["r²SCAN single point, 2 runs (5 atoms): 5 s (100 k-points) and 8 s (400 k-points) on 4 vCPUs (AMD EPYC).", "HSE06 single point with band energies, 4 runs (5 atoms, 147 k-points): from 9 s (bands at 2 k-points) to 15 s (bands at 7 k-points) on 16 vCPUs (AMD EPYC), summing to 47 s.", "HSE06 single point (5 atoms, 147 k-points): 10 s on 16 vCPUs (AMD EPYC).", "r²SCAN+SOC single point with band energies (5 atoms, 243 k-points, with a search for the band edges over many further k-points): 10 s on 16 vCPUs (AMD EPYC).", "r²SCAN+SOC ground state and band symmetries (5 atoms, 8×8×8 k-mesh): 18 s on 16 vCPUs (AMD EPYC).", "r²SCAN+SOC single point with independent-particle optics (5 atoms, 243 k-points, 30,375-point k-mesh for the optics, 120 bands): 6.5 min on 16 vCPUs (AMD EPYC).", "r²SCAN single point with independent-particle optics (5 atoms, 243 k-points, 30,375-point k-mesh for the optics, 60 bands): 46 s on 16 vCPUs (AMD EPYC).", "r²SCAN single point with independent-particle optics (5 atoms, 512 k-points, 60 bands, k·p interpolation between the k-points): 30 s on 4 vCPUs (AMD EPYC).", "Together these used 2.4 vCPU-hours."]}}